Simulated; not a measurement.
{"material": "amorphous LaSmO₃ on GaN", "family": "amorphous insulators on GaN and silicon carbide", "design": {"channel": "GaN", "host": "Sm", "guest": "La", "share": 0.5, "nitrogen": 0}, "what": "one periodic stack of amorphous LaSmO₃ and GaN(0001), with two interfaces", "formula": "Ga120La19Sm19H18N120O66", "method": "Quenched from the melt with the learned potential PET-MAD, and partly relaxed in r²SCAN (our DFT code) with the channel's inner planes held. The barriers use this stack's line-up, HSE06 edges for the channel, and dielectric-dependent PBE0 edges for the vibrating glass. The channel is two mirrored halves, whose backs are capped with hydrogen and face each other across a gap.", "check_against_measurements": {"summary": "Barriers for holes were compared with 18 photoemission values from three groups, mostly of simple oxides on GaN. A change of insulator within one group's values was 0.63 eV off, against 1.03 eV for predicting no change, but among the metal oxides alone it was hardly better than predicting no change. Barriers for electrons failed the same check (1.6 eV off, no better than no change), and oxynitrides, the interface's own dipole and the other properties are unchecked.", "properties": {"barrier for holes": {"bar": "missed, with an error in a change of 0.63 eV, where 0.5 was allowed and predicting no change gives 1.03", "least_change_taken_as_resolved": "0.65 eV"}}, "failed": {"barrier for electrons": "an error in a change of 1.63 eV, against a bar of 0.50 and 1.60 for predicting no change"}}, "known_limit": "Against 12 measured cases on GaN and SiC, ten of this method's conduction edges were within about 0.8 eV, as often high as low. MgO's was about 3 eV too low, and that of an oxide of Al and Ti 1.5 eV too high. So a change in the barrier for electrons between insulators was no better than predicting none. Where our DFT code holds a lanthanide's 4f shell in the core, it uses pslibrary's PAW files with an added f projector. That projector was set by agreement with VASP, so a repeat in VASP isn't wholly independent.", "caveats": ["The learned potential treated Sm as Y. DFT has Sm with its 4f shell in the core, so the edges leave out any 4f levels.", "By our own rule, a cell is partly crystallised if its cations' strongest Bragg peak is over half a perfect crystal's. Glassy ones have 0.15 to 0.4 of it, and some lie between.", "The hybrid's gaps of these glasses can miss those of real films by about 2 eV either way. Silica's is 9.9 eV against a measured 8.9 (Afanas'ev and Stesmans, 2000), and MgO's barriers on GaN are 2.3 eV for holes and 0.1 for electrons, against a measured 1.2 and 2.8 (Supardan and colleagues, 2019)."], "against_photoemission": "This very pair wasn't compared. In the check's La₂O₃ on GaN, the barrier for holes is 0.97 eV below one group's measured value. This design may miss by another amount.", "quench_ps": 13.8, "partly_crystallised": false, "strongest_bragg_peak_of_the_cations": 0.41, "barriers_ev": {"electrons": 1.618, "holes": 0.52}, "r2scan_gap_at_one_k_point_ev": 2.251, "largest_force_left_ev_angstrom": 0.076, "structure_from_learned_potential": {"lattice_angstrom": [[9.567, 5.524, 0.0], [-9.567, 5.524, 0.0], [0.0, 0.0, 46.36]], "sites_fractional": [["Ga", 0.0042, 0.4933, 0.606], ["Ga", 0.1664, 0.8266, 0.6099], ["Ga", 0.004, 0.0039, 0.6061], ["Ga", 0.1709, 0.3331, 0.6055], ["Ga", 0.3371, 0.6657, 0.6069], ["Ga", 0.3388, 0.1615, 0.6051], ["Ga", 0.5017, 0.5026, 0.6066], ["Ga", 0.6782, 0.831, 0.6076], ["Ga", 0.5, 0.9935, 0.5921], ["Ga", 0.6658, 0.3332, 0.5958], ["Ga", 0.8307, 0.6543, 0.6078], ["Ga", 0.831, 0.166, 0.6062], ["N", 0.168, 0.6644, 0.5926], ["N", 0.3302, 0.9913, 0.5907], ["N", 0.1742, 0.1657, 0.5914], ["N", 0.3356, 0.5015, 0.5913], ["N", 0.5079, 0.8298, 0.5912], ["N", 0.4994, 0.3335, 0.5905], ["N", 0.6704, 0.6622, 0.5915], ["N", 0.835, 0.0018, 0.5917], ["N", 0.6654, 0.1651, 0.5892], ["N", 0.8382, 0.4944, 0.5905], ["N", 0.0007, 0.8295, 0.5943], ["N", 0.0007, 0.3276, 0.5911], ["Ga", 0.1672, 0.6671, 0.5504], ["Ga", 0.3282, 0.9986, 0.5481], ["Ga", 0.1665, 0.1666, 0.5496], ["Ga", 0.3332, 0.4998, 0.5496], ["Ga", 0.501, 0.8274, 0.5482], ["Ga", 0.4973, 0.3341, 0.5482], ["Ga", 0.6675, 0.6657, 0.5499], ["Ga", 0.8335, 0.9998, 0.5499], ["Ga", 0.67, 0.168, 0.5464], ["Ga", 0.8371, 0.5029, 0.5483], ["Ga", 0.0, 0.8328, 0.551], ["Ga", 0.0007, 0.333, 0.5495], ["N", 0.0, 0.5, 0.5354], ["N", 0.1667, 0.8333, 0.5354], ["N", 0.0, 0.0, 0.5354], ["N", 0.1667, 0.3333, 0.5354], ["N", 0.3333, 0.6667, 0.5354], ["N", 0.3333, 0.1667, 0.5354], ["N", 0.5, 0.5, 0.5354], ["N", 0.6667, 0.8333, 0.5354], ["N", 0.5, 0.0, 0.5354], ["N", 0.6667, 0.3333, 0.5354], ["N", 0.8333, 0.6667, 0.5354], ["N", 0.8333, 0.1667, 0.5354], ["Ga", 0.0, 0.5, 0.4932], ["Ga", 0.1667, 0.8333, 0.4932], ["Ga", 0.0, 0.0, 0.4932], ["Ga", 0.1667, 0.3333, 0.4932], ["Ga", 0.3333, 0.6667, 0.4932], ["Ga", 0.3333, 0.1667, 0.4932], ["Ga", 0.5, 0.5, 0.4932], ["Ga", 0.6667, 0.8333, 0.4932], ["Ga", 0.5, 0.0, 0.4932], ["Ga", 0.6667, 0.3333, 0.4932], ["Ga", 0.8333, 0.6667, 0.4932], ["Ga", 0.8333, 0.1667, 0.4932], ["N", 0.1667, 0.6667, 0.4794], ["N", 0.3333, 1.0, 0.4794], ["N", 0.1667, 0.1667, 0.4794], ["N", 0.3333, 0.5, 0.4794], ["N", 0.5, 0.8333, 0.4794], ["N", 0.5, 0.3333, 0.4794], ["N", 0.6667, 0.6667, 0.4794], ["N", 0.8333, 1.0, 0.4794], ["N", 0.6667, 0.1667, 0.4794], ["N", 0.8333, 0.5, 0.4794], ["N", 0.0, 0.8333, 0.4794], ["N", 1.0, 0.3333, 0.4794], ["Ga", 0.1667, 0.6667, 0.4371], ["Ga", 0.3333, 1.0, 0.4371], ["Ga", 0.1667, 0.1667, 0.4371], ["Ga", 0.3333, 0.5, 0.4371], ["Ga", 0.5, 0.8333, 0.4371], ["Ga", 0.5, 0.3333, 0.4371], ["Ga", 0.6667, 0.6667, 0.4371], ["Ga", 0.8333, 1.0, 0.4371], ["Ga", 0.6667, 0.1667, 0.4371], ["Ga", 0.8333, 0.5, 0.4371], ["Ga", 0.0, 0.8333, 0.4371], ["Ga", 1.0, 0.3333, 0.4371], ["N", 0.0, 0.5, 0.4233], ["N", 0.1667, 0.8333, 0.4233], ["N", 0.0, 0.0, 0.4233], ["N", 0.1667, 0.3333, 0.4233], ["N", 0.3333, 0.6667, 0.4233], ["N", 0.3333, 0.1667, 0.4233], ["N", 0.5, 0.5, 0.4233], ["N", 0.6667, 0.8333, 0.4233], ["N", 0.5, 0.0, 0.4233], ["N", 0.6667, 0.3333, 0.4233], ["N", 0.8333, 0.6667, 0.4233], ["N", 0.8333, 0.1667, 0.4233], ["Ga", 0.0, 0.5, 0.3811], ["Ga", 0.1667, 0.8333, 0.3811], ["Ga", 0.0, 0.0, 0.3811], ["Ga", 0.1667, 0.3333, 0.3811], ["Ga", 0.3333, 0.6667, 0.3811], ["Ga", 0.3333, 0.1667, 0.3811], ["Ga", 0.5, 0.5, 0.3811], ["Ga", 0.6667, 0.8333, 0.3811], ["Ga", 0.5, 0.0, 0.3811], ["Ga", 0.6667, 0.3333, 0.3811], ["Ga", 0.8333, 0.6667, 0.3811], ["Ga", 0.8333, 0.1667, 0.3811], ["N", 0.1667, 0.6667, 0.3673], ["N", 0.3333, 1.0, 0.3673], ["N", 0.1667, 0.1667, 0.3673], ["N", 0.3333, 0.5, 0.3673], ["N", 0.5, 0.8333, 0.3673], ["N", 0.5, 0.3333, 0.3673], ["N", 0.6667, 0.6667, 0.3673], ["N", 0.8333, 1.0, 0.3673], ["N", 0.6667, 0.1667, 0.3673], ["N", 0.8333, 0.5, 0.3673], ["N", 0.0, 0.8333, 0.3673], ["N", 1.0, 0.3333, 0.3673], ["H", 0.3333, 1.0, 0.3453], ["H", 0.1667, 0.1667, 0.3453], ["H", 0.3333, 0.5, 0.3453], ["H", 0.5, 0.8333, 0.3453], ["H", 0.6667, 0.6667, 0.3453], ["H", 0.6667, 0.1667, 0.3453], ["H", 0.8333, 0.5, 0.3453], ["H", 0.0, 0.8333, 0.3453], ["H", 1.0, 0.3333, 0.3453], ["Ga", 0.9998, 0.4946, 0.997], ["Ga", 0.171, 0.8367, 0.9985], ["Ga", 0.0033, 0.9998, 0.0109], ["Ga", 0.1657, 0.3304, 0.0009], ["Ga", 0.3311, 0.6653, 0.9973], ["Ga", 0.3364, 0.1709, 0.9989], ["Ga", 0.5068, 0.5107, 0.9992], ["Ga", 0.6782, 0.8358, 0.0016], ["Ga", 0.5026, 0.007, 0.9969], ["Ga", 0.6656, 0.3398, 0.9998], ["Ga", 0.8402, 0.6651, 0.0007], ["Ga", 0.8335, 0.17, 0.9998], ["N", 0.166, 0.6662, 0.012], ["N", 0.3371, 0.0035, 0.0128], ["N", 0.1708, 0.1673, 0.0153], ["N", 0.3341, 0.5016, 0.0128], ["N", 0.5039, 0.8356, 0.0107], ["N", 0.4993, 0.3392, 0.0137], ["N", 0.6751, 0.6695, 0.0149], ["N", 0.8381, 0.0061, 0.0154], ["N", 0.6662, 0.17, 0.0129], ["N", 0.8375, 0.4981, 0.0138], ["N", 0.0049, 0.8334, 0.015], ["N", 0.0003, 0.3327, 0.0141], ["Ga", 0.1662, 0.6657, 0.0548], ["Ga", 0.3342, 0.0006, 0.0552], ["Ga", 0.1704, 0.1697, 0.0575], ["Ga", 0.3342, 0.5011, 0.0553], ["Ga", 0.4994, 0.8337, 0.0547], ["Ga", 0.5003, 0.3345, 0.0556], ["Ga", 0.6675, 0.6662, 0.0564], ["Ga", 0.8316, 0.0012, 0.0577], ["Ga", 0.6658, 0.167, 0.0553], ["Ga", 0.8342, 0.4988, 0.0557], ["Ga", 0.0007, 0.8303, 0.0574], ["Ga", 0.9997, 0.3339, 0.0558], ["N", 0.0, 0.5, 0.0698], ["N", 0.1667, 0.8333, 0.0698], ["N", 0.0, 0.0, 0.0698], ["N", 0.1667, 0.3333, 0.0698], ["N", 0.3333, 0.6667, 0.0698], ["N", 0.3333, 0.1667, 0.0698], ["N", 0.5, 0.5, 0.0698], ["N", 0.6667, 0.8333, 0.0698], ["N", 0.5, 0.0, 0.0698], ["N", 0.6667, 0.3333, 0.0698], ["N", 0.8333, 0.6667, 0.0698], ["N", 0.8333, 0.1667, 0.0698], ["Ga", 0.0, 0.5, 0.112], ["Ga", 0.1667, 0.8333, 0.112], ["Ga", 0.0, 0.0, 0.112], ["Ga", 0.1667, 0.3333, 0.112], ["Ga", 0.3333, 0.6667, 0.112], ["Ga", 0.3333, 0.1667, 0.112], ["Ga", 0.5, 0.5, 0.112], ["Ga", 0.6667, 0.8333, 0.112], ["Ga", 0.5, 0.0, 0.112], ["Ga", 0.6667, 0.3333, 0.112], ["Ga", 0.8333, 0.6667, 0.112], ["Ga", 0.8333, 0.1667, 0.112], ["N", 0.1667, 0.6667, 0.1259], ["N", 0.3333, 1.0, 0.1259], ["N", 0.1667, 0.1667, 0.1259], ["N", 0.3333, 0.5, 0.1259], ["N", 0.5, 0.8333, 0.1259], ["N", 0.5, 0.3333, 0.1259], ["N", 0.6667, 0.6667, 0.1259], ["N", 0.8333, 1.0, 0.1259], ["N", 0.6667, 0.1667, 0.1259], ["N", 0.8333, 0.5, 0.1259], ["N", 0.0, 0.8333, 0.1259], ["N", 1.0, 0.3333, 0.1259], ["Ga", 0.1667, 0.6667, 0.1681], ["Ga", 0.3333, 1.0, 0.1681], ["Ga", 0.1667, 0.1667, 0.1681], ["Ga", 0.3333, 0.5, 0.1681], ["Ga", 0.5, 0.8333, 0.1681], ["Ga", 0.5, 0.3333, 0.1681], ["Ga", 0.6667, 0.6667, 0.1681], ["Ga", 0.8333, 1.0, 0.1681], ["Ga", 0.6667, 0.1667, 0.1681], ["Ga", 0.8333, 0.5, 0.1681], ["Ga", 0.0, 0.8333, 0.1681], ["Ga", 1.0, 0.3333, 0.1681], ["N", 0.0, 0.5, 0.1819], ["N", 0.1667, 0.8333, 0.1819], ["N", 0.0, 0.0, 0.1819], ["N", 0.1667, 0.3333, 0.1819], ["N", 0.3333, 0.6667, 0.1819], ["N", 0.3333, 0.1667, 0.1819], ["N", 0.5, 0.5, 0.1819], ["N", 0.6667, 0.8333, 0.1819], ["N", 0.5, 0.0, 0.1819], ["N", 0.6667, 0.3333, 0.1819], ["N", 0.8333, 0.6667, 0.1819], ["N", 0.8333, 0.1667, 0.1819], ["Ga", 0.0, 0.5, 0.2241], ["Ga", 0.1667, 0.8333, 0.2241], ["Ga", 0.0, 0.0, 0.2241], ["Ga", 0.1667, 0.3333, 0.2241], ["Ga", 0.3333, 0.6667, 0.2241], ["Ga", 0.3333, 0.1667, 0.2241], ["Ga", 0.5, 0.5, 0.2241], ["Ga", 0.6667, 0.8333, 0.2241], ["Ga", 0.5, 0.0, 0.2241], ["Ga", 0.6667, 0.3333, 0.2241], ["Ga", 0.8333, 0.6667, 0.2241], ["Ga", 0.8333, 0.1667, 0.2241], ["N", 0.1667, 0.6667, 0.2379], ["N", 0.3333, 1.0, 0.2379], ["N", 0.1667, 0.1667, 0.2379], ["N", 0.3333, 0.5, 0.2379], ["N", 0.5, 0.8333, 0.2379], ["N", 0.5, 0.3333, 0.2379], ["N", 0.6667, 0.6667, 0.2379], ["N", 0.8333, 1.0, 0.2379], ["N", 0.6667, 0.1667, 0.2379], ["N", 0.8333, 0.5, 0.2379], ["N", 0.0, 0.8333, 0.2379], ["N", 1.0, 0.3333, 0.2379], ["H", 0.3333, 1.0, 0.2599], ["H", 0.1667, 0.1667, 0.2599], ["H", 0.3333, 0.5, 0.2599], ["H", 0.5, 0.8333, 0.2599], ["H", 0.6667, 0.6667, 0.2599], ["H", 0.6667, 0.1667, 0.2599], ["H", 0.8333, 0.5, 0.2599], ["H", 0.0, 0.8333, 0.2599], ["H", 1.0, 0.3333, 0.2599], ["La", 0.5489, 0.2077, 0.8566], ["O", 0.8285, 0.6076, 0.6455], ["O", 0.06, 0.6604, 0.76], ["O", 0.6995, 0.8133, 0.6456], ["O", 0.6329, 0.5342, 0.9038], ["La", 0.518, 0.2394, 0.734], ["O", 0.796, 0.9211, 0.906], ["O", 0.5062, 0.0136, 0.956], ["O", 0.2939, 0.1226, 0.8473], ["O", 0.1243, 0.0625, 0.9038], ["La", 0.9265, 0.1661, 0.7986], ["O", 0.7362, 0.1648, 0.8699], ["O", 0.2004, 0.8351, 0.6493], ["O", 0.3299, 0.1838, 0.9597], ["Sm", 0.7, 0.0625, 0.7154], ["O", 0.323, 0.5311, 0.8489], ["O", 0.8674, 0.0152, 0.7032], ["O", 0.2681, 0.1223, 0.7468], ["Sm", 0.6273, 0.4413, 0.7987], ["O", 0.2293, 0.8431, 0.8888], ["O", 0.5255, 0.8911, 0.6912], ["O", 0.4855, 0.4884, 0.6453], ["La", 0.3076, 0.0173, 0.9259], ["O", 0.0011, 0.4693, 0.9572], ["Sm", 0.5109, 0.5747, 0.8724], ["O", 0.8201, 0.1502, 0.9603], ["Sm", 0.3341, 0.296, 0.6668], ["La", 0.198, 0.251, 0.8706], ["Sm", 0.7883, 0.5731, 0.8678], ["Sm", 0.6864, 0.9479, 0.8609], ["O", 0.7593, 0.1467, 0.7602], ["La", 0.2533, 0.5047, 0.8034], ["O", 0.1408, 0.5518, 0.896], ["Sm", 0.8069, 0.3831, 0.6712], ["O", 0.6914, 0.9347, 0.8111], ["O", 0.1422, 0.2918, 0.9624], ["La", 0.5393, 0.84, 0.9386], ["O", 0.3838, 0.1566, 0.643], ["La", 0.4597, 0.9925, 0.6604], ["O", 0.257, 0.9412, 0.7944], ["La", 0.9726, 0.0897, 0.9391], ["O", 0.014, 0.4212, 0.7981], ["O", 0.5232, 0.2105, 0.8003], ["La", 0.2701, 0.1711, 0.7963], ["O", 0.8167, 0.4536, 0.8327], ["La", 0.7395, 0.2622, 0.9309], ["O", 0.6533, 0.3557, 0.9604], ["La", 0.9012, 0.8196, 0.6718], ["Sm", 0.217, 0.8912, 0.7494], ["O", 0.0952, 0.2875, 0.7566], ["O", 0.7233, 0.6989, 0.7042], ["O", 0.8032, 0.6556, 0.789], ["O", 0.3428, 0.4166, 0.905], ["La", 0.1678, 0.6274, 0.6768], ["Sm", 0.9515, 0.9069, 0.8779], ["Sm", 0.1925, 0.4559, 0.9324], ["Sm", 0.8394, 0.8406, 0.8126], ["O", 0.9079, 0.7272, 0.9027], ["O", 0.7938, 0.1819, 0.644], ["La", 0.9538, 0.3697, 0.8665], ["Sm", 0.9815, 0.1884, 0.6702], ["O", 0.8501, 0.4468, 0.8955], ["O", 0.1909, 0.6785, 0.8283], ["O", 0.5137, 0.2133, 0.9059], ["O", 0.7273, 0.8571, 0.963], ["O", 0.361, 0.6993, 0.6455], ["O", 0.1592, 0.2829, 0.8203], ["O", 0.3276, 0.6612, 0.9566], ["Sm", 0.2271, 0.9015, 0.841], ["O", 0.4202, 0.4136, 0.7778], ["O", 0.8781, 0.6737, 0.9623], ["O", 0.8819, 0.2744, 0.7008], ["O", 0.4471, 0.99, 0.7442], ["O", 0.0411, 0.87, 0.7203], ["O", 0.1617, 0.2273, 0.6998], ["Sm", 0.2966, 0.3898, 0.7324], ["O", 0.9882, 0.0051, 0.7812], ["Sm", 0.0415, 0.0657, 0.7335], ["O", 0.0051, 0.0263, 0.645], ["La", 0.9433, 0.3959, 0.7448], ["O", 0.2926, 0.5571, 0.7084], ["O", 0.9886, 0.787, 0.8389], ["Sm", 0.7449, 0.7021, 0.9351], ["O", 0.4604, 0.9558, 0.8434], ["O", 0.1738, 0.3299, 0.6445], ["O", 0.0263, 0.2643, 0.9034], ["La", 0.8447, 0.6495, 0.7371], ["La", 0.5305, 0.0054, 0.7914], ["O", 0.925, 0.0403, 0.8458], ["Sm", 0.9911, 0.6141, 0.8059], ["O", 0.5626, 0.4365, 0.8452], ["La", 0.5276, 0.6734, 0.6797], ["O", 0.0033, 0.4752, 0.6455], ["O", 0.727, 0.4131, 0.7553], ["O", 0.4578, 0.3777, 0.7067], ["O", 0.9339, 0.5407, 0.703], ["O", 0.7217, 0.7435, 0.8543], ["La", 0.042, 0.6601, 0.9283], ["O", 0.6015, 0.1858, 0.6915], ["Sm", 0.4823, 0.3691, 0.9343], ["Sm", 0.3028, 0.707, 0.8698], ["O", 0.5365, 0.5543, 0.9601], ["O", 0.1752, 0.8518, 0.9593], ["O", 0.5079, 0.7714, 0.8888]]}, "structure_after_r2scan": {"lattice_angstrom": [[9.567, 5.524, 0.0], [-9.567, 5.524, 0.0], [0.0, 0.0, 46.36]], "sites_fractional": [["Ga", 0.9997, 0.4908, 0.6065], ["Ga", 0.1633, 0.8281, 0.609], ["Ga", 0.0022, 0.0061, 0.6061], ["Ga", 0.1691, 0.3342, 0.6049], ["Ga", 0.3322, 0.6645, 0.6065], ["Ga", 0.337, 0.1615, 0.6039], ["Ga", 0.4991, 0.5024, 0.6064], ["Ga", 0.6734, 0.8311, 0.607], ["Ga", 0.497, 0.9936, 0.5915], ["Ga", 0.6624, 0.332, 0.5963], ["Ga", 0.8292, 0.6567, 0.6075], ["Ga", 0.8221, 0.1632, 0.6056], ["N", 0.1627, 0.6627, 0.5925], ["N", 0.3271, 0.9907, 0.5898], ["N", 0.1725, 0.1668, 0.5911], ["N", 0.3339, 0.5021, 0.5908], ["N", 0.5038, 0.8294, 0.5909], ["N", 0.4977, 0.3346, 0.59], ["N", 0.6681, 0.6631, 0.5914], ["N", 0.832, 0.0016, 0.5915], ["N", 0.6614, 0.1651, 0.588], ["N", 0.835, 0.4944, 0.5909], ["N", 0.9981, 0.8314, 0.5938], ["N", 0.9959, 0.3253, 0.5913], ["Ga", 0.1662, 0.6666, 0.5505], ["Ga", 0.3277, 0.9985, 0.5478], ["Ga", 0.1662, 0.1668, 0.5495], ["Ga", 0.3332, 0.5, 0.5496], ["Ga", 0.5007, 0.8271, 0.5483], ["Ga", 0.4976, 0.3345, 0.5482], ["Ga", 0.6672, 0.6658, 0.55], ["Ga", 0.8333, 0.9999, 0.5499], ["Ga", 0.6697, 0.1684, 0.5462], ["Ga", 0.8367, 0.5027, 0.5487], ["Ga", 0.9996, 0.8332, 0.551], ["Ga", 0.0001, 0.3327, 0.5497], ["N", 0.0, 0.5, 0.5354], ["N", 0.1667, 0.8333, 0.5354], ["N", 0.0, 0.0, 0.5354], ["N", 0.1667, 0.3333, 0.5354], ["N", 0.3333, 0.6667, 0.5354], ["N", 0.3333, 0.1667, 0.5354], ["N", 0.5, 0.5, 0.5354], ["N", 0.6667, 0.8333, 0.5354], ["N", 0.5, 0.0, 0.5354], ["N", 0.6667, 0.3333, 0.5354], ["N", 0.8333, 0.6667, 0.5354], ["N", 0.8333, 0.1667, 0.5354], ["Ga", 0.0, 0.5, 0.4932], ["Ga", 0.1667, 0.8333, 0.4932], ["Ga", 0.0, 0.0, 0.4932], ["Ga", 0.1667, 0.3333, 0.4932], ["Ga", 0.3333, 0.6667, 0.4932], ["Ga", 0.3333, 0.1667, 0.4932], ["Ga", 0.5, 0.5, 0.4932], ["Ga", 0.6667, 0.8333, 0.4932], ["Ga", 0.5, 0.0, 0.4932], ["Ga", 0.6667, 0.3333, 0.4932], ["Ga", 0.8333, 0.6667, 0.4932], ["Ga", 0.8333, 0.1667, 0.4932], ["N", 0.1667, 0.6667, 0.4794], ["N", 0.3333, 1.0, 0.4794], ["N", 0.1667, 0.1667, 0.4794], ["N", 0.3333, 0.5, 0.4794], ["N", 0.5, 0.8333, 0.4794], ["N", 0.5, 0.3333, 0.4794], ["N", 0.6667, 0.6667, 0.4794], ["N", 0.8333, 1.0, 0.4794], ["N", 0.6667, 0.1667, 0.4794], ["N", 0.8333, 0.5, 0.4794], ["N", 0.0, 0.8333, 0.4794], ["N", 1.0, 0.3333, 0.4794], ["Ga", 0.1667, 0.6667, 0.4371], ["Ga", 0.3333, 1.0, 0.4371], ["Ga", 0.1667, 0.1667, 0.4371], ["Ga", 0.3333, 0.5, 0.4371], ["Ga", 0.5, 0.8333, 0.4371], ["Ga", 0.5, 0.3333, 0.4371], ["Ga", 0.6667, 0.6667, 0.4371], ["Ga", 0.8333, 1.0, 0.4371], ["Ga", 0.6667, 0.1667, 0.4371], ["Ga", 0.8333, 0.5, 0.4371], ["Ga", 0.0, 0.8333, 0.4371], ["Ga", 1.0, 0.3333, 0.4371], ["N", 0.0, 0.5, 0.4233], ["N", 0.1667, 0.8333, 0.4233], ["N", 0.0, 0.0, 0.4233], ["N", 0.1667, 0.3333, 0.4233], ["N", 0.3333, 0.6667, 0.4233], ["N", 0.3333, 0.1667, 0.4233], ["N", 0.5, 0.5, 0.4233], ["N", 0.6667, 0.8333, 0.4233], ["N", 0.5, 0.0, 0.4233], ["N", 0.6667, 0.3333, 0.4233], ["N", 0.8333, 0.6667, 0.4233], ["N", 0.8333, 0.1667, 0.4233], ["Ga", 0.0, 0.5, 0.3811], ["Ga", 0.1667, 0.8333, 0.3811], ["Ga", 0.0, 0.0, 0.3811], ["Ga", 0.1667, 0.3333, 0.3811], ["Ga", 0.3333, 0.6667, 0.3811], ["Ga", 0.3333, 0.1667, 0.3811], ["Ga", 0.5, 0.5, 0.3811], ["Ga", 0.6667, 0.8333, 0.3811], ["Ga", 0.5, 0.0, 0.3811], ["Ga", 0.6667, 0.3333, 0.3811], ["Ga", 0.8333, 0.6667, 0.3811], ["Ga", 0.8333, 0.1667, 0.3811], ["N", 0.1667, 0.6667, 0.3673], ["N", 0.3333, 1.0, 0.3673], ["N", 0.1667, 0.1667, 0.3673], ["N", 0.3333, 0.5, 0.3673], ["N", 0.5, 0.8333, 0.3673], ["N", 0.5, 0.3333, 0.3673], ["N", 0.6667, 0.6667, 0.3673], ["N", 0.8333, 1.0, 0.3673], ["N", 0.6667, 0.1667, 0.3673], ["N", 0.8333, 0.5, 0.3673], ["N", 0.0, 0.8333, 0.3673], ["N", 1.0, 0.3333, 0.3673], ["H", 0.3333, 1.0, 0.3453], ["H", 0.1667, 0.1667, 0.3453], ["H", 0.3333, 0.5, 0.3453], ["H", 0.5, 0.8333, 0.3453], ["H", 0.6667, 0.6667, 0.3453], ["H", 0.6667, 0.1667, 0.3453], ["H", 0.8333, 0.5, 0.3453], ["H", 0.0, 0.8333, 0.3453], ["H", 1.0, 0.3333, 0.3453], ["Ga", 0.9982, 0.4975, 0.9983], ["Ga", 0.1687, 0.836, 0.9989], ["Ga", 0.0017, 0.0013, 0.0106], ["Ga", 0.1632, 0.3307, 0.0016], ["Ga", 0.3295, 0.6675, 0.9986], ["Ga", 0.3329, 0.1694, 0.0004], ["Ga", 0.5025, 0.5111, 0.0003], ["Ga", 0.6746, 0.8384, 0.0026], ["Ga", 0.4996, 0.0094, 0.9977], ["Ga", 0.6632, 0.3413, 0.9995], ["Ga", 0.837, 0.6665, 0.0014], ["Ga", 0.8301, 0.173, 0.0004], ["N", 0.1645, 0.6675, 0.0132], ["N", 0.3339, 0.0024, 0.0137], ["N", 0.1685, 0.1683, 0.0161], ["N", 0.3308, 0.5024, 0.0137], ["N", 0.5015, 0.8382, 0.0118], ["N", 0.497, 0.3399, 0.0141], ["N", 0.6723, 0.6712, 0.0153], ["N", 0.8371, 0.0089, 0.0157], ["N", 0.6632, 0.1722, 0.0136], ["N", 0.8345, 0.4993, 0.0143], ["N", 0.0032, 0.8349, 0.0152], ["N", 0.9983, 0.3341, 0.0146], ["Ga", 0.166, 0.666, 0.0551], ["Ga", 0.3337, 0.0001, 0.0554], ["Ga", 0.1698, 0.1695, 0.0577], ["Ga", 0.3334, 0.5011, 0.0556], ["Ga", 0.4987, 0.8341, 0.0549], ["Ga", 0.5002, 0.3346, 0.0557], ["Ga", 0.6672, 0.6663, 0.0565], ["Ga", 0.8318, 0.0017, 0.0576], ["Ga", 0.6652, 0.1674, 0.0554], ["Ga", 0.8336, 0.4987, 0.0557], ["Ga", 0.0008, 0.8308, 0.0572], ["Ga", 0.9995, 0.334, 0.056], ["N", 0.0, 0.5, 0.0698], ["N", 0.1667, 0.8333, 0.0698], ["N", 0.0, 0.0, 0.0698], ["N", 0.1667, 0.3333, 0.0698], ["N", 0.3333, 0.6667, 0.0698], ["N", 0.3333, 0.1667, 0.0698], ["N", 0.5, 0.5, 0.0698], ["N", 0.6667, 0.8333, 0.0698], ["N", 0.5, 0.0, 0.0698], ["N", 0.6667, 0.3333, 0.0698], ["N", 0.8333, 0.6667, 0.0698], ["N", 0.8333, 0.1667, 0.0698], ["Ga", 0.0, 0.5, 0.112], ["Ga", 0.1667, 0.8333, 0.112], ["Ga", 0.0, 0.0, 0.112], ["Ga", 0.1667, 0.3333, 0.112], ["Ga", 0.3333, 0.6667, 0.112], ["Ga", 0.3333, 0.1667, 0.112], ["Ga", 0.5, 0.5, 0.112], ["Ga", 0.6667, 0.8333, 0.112], ["Ga", 0.5, 0.0, 0.112], ["Ga", 0.6667, 0.3333, 0.112], ["Ga", 0.8333, 0.6667, 0.112], ["Ga", 0.8333, 0.1667, 0.112], ["N", 0.1667, 0.6667, 0.1259], ["N", 0.3333, 1.0, 0.1259], ["N", 0.1667, 0.1667, 0.1259], ["N", 0.3333, 0.5, 0.1259], ["N", 0.5, 0.8333, 0.1259], ["N", 0.5, 0.3333, 0.1259], ["N", 0.6667, 0.6667, 0.1259], ["N", 0.8333, 1.0, 0.1259], ["N", 0.6667, 0.1667, 0.1259], ["N", 0.8333, 0.5, 0.1259], ["N", 0.0, 0.8333, 0.1259], ["N", 1.0, 0.3333, 0.1259], ["Ga", 0.1667, 0.6667, 0.1681], ["Ga", 0.3333, 1.0, 0.1681], ["Ga", 0.1667, 0.1667, 0.1681], ["Ga", 0.3333, 0.5, 0.1681], ["Ga", 0.5, 0.8333, 0.1681], ["Ga", 0.5, 0.3333, 0.1681], ["Ga", 0.6667, 0.6667, 0.1681], ["Ga", 0.8333, 1.0, 0.1681], ["Ga", 0.6667, 0.1667, 0.1681], ["Ga", 0.8333, 0.5, 0.1681], ["Ga", 0.0, 0.8333, 0.1681], ["Ga", 1.0, 0.3333, 0.1681], ["N", 0.0, 0.5, 0.1819], ["N", 0.1667, 0.8333, 0.1819], ["N", 0.0, 0.0, 0.1819], ["N", 0.1667, 0.3333, 0.1819], ["N", 0.3333, 0.6667, 0.1819], ["N", 0.3333, 0.1667, 0.1819], ["N", 0.5, 0.5, 0.1819], ["N", 0.6667, 0.8333, 0.1819], ["N", 0.5, 0.0, 0.1819], ["N", 0.6667, 0.3333, 0.1819], ["N", 0.8333, 0.6667, 0.1819], ["N", 0.8333, 0.1667, 0.1819], ["Ga", 0.0, 0.5, 0.2241], ["Ga", 0.1667, 0.8333, 0.2241], ["Ga", 0.0, 0.0, 0.2241], ["Ga", 0.1667, 0.3333, 0.2241], ["Ga", 0.3333, 0.6667, 0.2241], ["Ga", 0.3333, 0.1667, 0.2241], ["Ga", 0.5, 0.5, 0.2241], ["Ga", 0.6667, 0.8333, 0.2241], ["Ga", 0.5, 0.0, 0.2241], ["Ga", 0.6667, 0.3333, 0.2241], ["Ga", 0.8333, 0.6667, 0.2241], ["Ga", 0.8333, 0.1667, 0.2241], ["N", 0.1667, 0.6667, 0.2379], ["N", 0.3333, 1.0, 0.2379], ["N", 0.1667, 0.1667, 0.2379], ["N", 0.3333, 0.5, 0.2379], ["N", 0.5, 0.8333, 0.2379], ["N", 0.5, 0.3333, 0.2379], ["N", 0.6667, 0.6667, 0.2379], ["N", 0.8333, 1.0, 0.2379], ["N", 0.6667, 0.1667, 0.2379], ["N", 0.8333, 0.5, 0.2379], ["N", 0.0, 0.8333, 0.2379], ["N", 1.0, 0.3333, 0.2379], ["H", 0.3333, 1.0, 0.2599], ["H", 0.1667, 0.1667, 0.2599], ["H", 0.3333, 0.5, 0.2599], ["H", 0.5, 0.8333, 0.2599], ["H", 0.6667, 0.6667, 0.2599], ["H", 0.6667, 0.1667, 0.2599], ["H", 0.8333, 0.5, 0.2599], ["H", 0.0, 0.8333, 0.2599], ["H", 1.0, 0.3333, 0.2599], ["La", 0.5342, 0.2167, 0.8569], ["O", 0.826, 0.6161, 0.6454], ["O", 0.0426, 0.6565, 0.7579], ["O", 0.6874, 0.8199, 0.6454], ["O", 0.6149, 0.5293, 0.9039], ["La", 0.5039, 0.2404, 0.7335], ["O", 0.7809, 0.9257, 0.907], ["O", 0.4976, 0.018, 0.9572], ["O", 0.2738, 0.1314, 0.8466], ["O", 0.1175, 0.075, 0.9059], ["La", 0.9098, 0.1737, 0.799], ["O", 0.7138, 0.1727, 0.8751], ["O", 0.1968, 0.8424, 0.6481], ["O", 0.3164, 0.1695, 0.9618], ["Sm", 0.6798, 0.0607, 0.7154], ["O", 0.2932, 0.5217, 0.8495], ["O", 0.8542, 0.0198, 0.7003], ["O", 0.257, 0.1263, 0.7447], ["Sm", 0.6034, 0.4456, 0.7973], ["O", 0.1987, 0.8426, 0.8889], ["O", 0.5013, 0.8834, 0.6905], ["O", 0.4843, 0.4885, 0.645], ["La", 0.2871, 0.0124, 0.9262], ["O", 0.9999, 0.4767, 0.9591], ["Sm", 0.4928, 0.5774, 0.8723], ["O", 0.8099, 0.1588, 0.9612], ["Sm", 0.325, 0.2892, 0.6666], ["La", 0.1789, 0.2584, 0.8696], ["Sm", 0.7755, 0.578, 0.8674], ["Sm", 0.6678, 0.9564, 0.8619], ["O", 0.7463, 0.1524, 0.7606], ["La", 0.2311, 0.5019, 0.8029], ["O", 0.119, 0.551, 0.8961], ["Sm", 0.7838, 0.3927, 0.67], ["O", 0.6778, 0.9478, 0.8108], ["O", 0.1418, 0.2907, 0.9634], ["La", 0.531, 0.8482, 0.9396], ["O", 0.3886, 0.1581, 0.6411], ["La", 0.4605, 0.9943, 0.6575], ["O", 0.2361, 0.9403, 0.7922], ["La", 0.9579, 0.0956, 0.9392], ["O", 0.9931, 0.4197, 0.798], ["O", 0.4992, 0.2114, 0.798], ["La", 0.2485, 0.1723, 0.7946], ["O", 0.7957, 0.4422, 0.8334], ["La", 0.7188, 0.2553, 0.9294], ["O", 0.6444, 0.3566, 0.9606], ["La", 0.8869, 0.8308, 0.6717], ["Sm", 0.2056, 0.8885, 0.7465], ["O", 0.0825, 0.2977, 0.7568], ["O", 0.7059, 0.7089, 0.7041], ["O", 0.7871, 0.6614, 0.7867], ["O", 0.3248, 0.4162, 0.9045], ["La", 0.1537, 0.6376, 0.6759], ["Sm", 0.9455, 0.9186, 0.8779], ["Sm", 0.1824, 0.4623, 0.9337], ["Sm", 0.8201, 0.8459, 0.8113], ["O", 0.8938, 0.7337, 0.9035], ["O", 0.7656, 0.1736, 0.6424], ["La", 0.9348, 0.368, 0.8672], ["Sm", 0.9709, 0.206, 0.6683], ["O", 0.8353, 0.4504, 0.8972], ["O", 0.1798, 0.6822, 0.826], ["O", 0.4922, 0.2062, 0.9058], ["O", 0.7195, 0.867, 0.9644], ["O", 0.3491, 0.697, 0.6447], ["O", 0.1406, 0.2829, 0.8195], ["O", 0.3276, 0.6687, 0.9585], ["Sm", 0.2119, 0.9088, 0.8399], ["O", 0.3986, 0.4246, 0.7784], ["O", 0.867, 0.6757, 0.9631], ["O", 0.8619, 0.2797, 0.7006], ["O", 0.4438, 0.9944, 0.7434], ["O", 0.0229, 0.8722, 0.7185], ["O", 0.1496, 0.2394, 0.6996], ["Sm", 0.288, 0.4068, 0.7322], ["O", 0.9822, 0.0175, 0.782], ["Sm", 0.0249, 0.0727, 0.7329], ["O", 0.0067, 0.0364, 0.6446], ["La", 0.9317, 0.4017, 0.7438], ["O", 0.2746, 0.5715, 0.7075], ["O", 0.9666, 0.7852, 0.8385], ["Sm", 0.7279, 0.704, 0.9356], ["O", 0.4494, 0.9666, 0.8438], ["O", 0.1759, 0.3406, 0.6436], ["O", 0.0044, 0.2662, 0.905], ["La", 0.8273, 0.6513, 0.7355], ["La", 0.5192, 0.0142, 0.7909], ["O", 0.9091, 0.0621, 0.8475], ["Sm", 0.9722, 0.6142, 0.8046], ["O", 0.5451, 0.4389, 0.8446], ["La", 0.5097, 0.6718, 0.6785], ["O", 0.9906, 0.4646, 0.6458], ["O", 0.713, 0.4164, 0.7538], ["O", 0.4521, 0.3893, 0.7067], ["O", 0.9212, 0.5511, 0.7015], ["O", 0.7059, 0.7542, 0.8544], ["La", 0.02, 0.6551, 0.9284], ["O", 0.5794, 0.1836, 0.6904], ["Sm", 0.4575, 0.3624, 0.9351], ["Sm", 0.2833, 0.7107, 0.8696], ["O", 0.5209, 0.5536, 0.9617], ["O", 0.1679, 0.8418, 0.9599], ["O", 0.4892, 0.7759, 0.8907]]}, "definitions": "The barrier for holes is the channel's valence edge less the insulator's, and that for electrons is the insulator's conduction edge less the channel's. By our own rule, the glass's valence edge passes over one filled level for every 20 anions, which in oxides usually puts it 0.2 to 0.7 eV under the highest, and with nitrogen can put it further. Its conduction edge passes over up to as many empty levels that are spread over fewer than ten atoms.", "run_times": ["r²SCAN and HSE06 on the channel's crystal in our DFT code (4 atoms): 11 s on 16 vCPUs (Intel Xeon).", "melt, quench and vibrations of the glass with PET-MAD, 6 runs (95 atoms): 1,414 to 2,015 s each on 4 vCPUs (AMD EPYC).", "r²SCAN relaxation of the glass in our DFT code, 6 runs (95 atoms): 332 to 1,106 s each on 16 vCPUs (Intel Xeon).", "levels of the glass in our DFT code, once with HSE06 and twice with dielectric-dependent PBE0, 6 runs (95 atoms): 405 to 576 s each on 16 vCPUs (Intel Xeon).", "melt and quench of the insulator on the channel with PET-MAD, 10 runs (272 atoms): 841 to 1,545 s each on 16 vCPUs (AMD EPYC, Intel Xeon).", "r²SCAN relaxation of the stack in our DFT code, 10 runs (362 atoms): 567 to 1,617 s each on 16 vCPUs (Intel Xeon)."]}